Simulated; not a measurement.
{"formula": "MgGe(BO3)2", "space_group": "R-3", "property": "effective masses", "method": {"name": "r²SCAN without spin–orbit coupling or phonons, as the bare bands' conductivity masses, averaged over each edge's carriers at 300 K", "program": "The DFT code and BoltzTraP2 26.3.1", "known_error": "In our tests against HSE06 with spin–orbit coupling, r²SCAN's mean masses were 8% off for the electrons of 12 semiconductors and 13% off for the holes of nine, which were mostly too light."}, "notes": ["A carrier's mass is the harmonic mean over directions.", "The distance to the next band is the least at one k-point, among the states within 0.1 eV of the edge.", "Coordinates of k are in the reciprocal axes of the conventional cell.", "The remaining notes are on the crystal's structure and ground state.", "The gap in r²SCAN is typically 20 to 30% too narrow, by our tests."], "values": {"electron_mass_mₑ": 1.1, "electron_masses_by_direction_mₑ": {"in the ab plane": 0.77, "along c": 5.0}, "electron_density_of_states_mass_mₑ": 1.4, "effective_density_of_conduction_states_at_300_K_per_cm3": 4.1e+19, "conduction_bottom_at": "zone-boundary point k = (0, 0, 1.5)", "distance_to_the_next_conduction_band_eV": 2.3, "hole_mass_mₑ": 2.3, "hole_masses_by_direction_mₑ": {"in the ab plane": 2.1, "along c": 3.1}, "hole_density_of_states_mass_mₑ": 5.4, "effective_density_of_valence_states_at_300_K_per_cm3": 3.2e+20, "valence_top_at": "Γ", "distance_to_the_next_valence_band_eV": 0.0}, "structure": {"cell": {"a": 4.573, "c": 14.405}, "sites": [["Mg", "3a", 0, 0, 0], ["Ge", "3b", 0, 0, 0.5], ["B", "6c", 0, 0, 0.2418], ["O", "18f", 0.0219, 0.3112, 0.2441]], "relaxed_in": "r²SCAN", "starting_structure": "a calculated one, made by putting other elements into a structure from the Materials Project or the Crystallography Open Database and relaxing it with the learned potential PET-OMat"}, "ground_state": {"method": "r²SCAN", "program": "dft", "energy_above_hull_meV_per_atom": 0, "magnetic_order": "none"}, "notes_on_the_results": {"notes": ["Two bands meet at the valence top."]}, "run_times": {"this_property": ["r²SCAN single point with band energies, 3 runs (10 atoms, 100 k-points): from 5 s (bands at 1 k-point) to 11 s (bands at 256 k-points) on 4 vCPUs (AMD EPYC), summing to 27 s.", "r²SCAN single point with band energies, 3 runs (10 atoms, 100 k-points): from 5 s (bands at 283 k-points) to 6 s (bands at 320 k-points) on 16 vCPUs (AMD EPYC), summing to 16 s.", "BoltzTraP2, band interpolation and Boltzmann transport (10 atoms, 5 bands, 625 irreducible k-points): 10 s on 4 vCPUs (Intel Xeon).", "Together these used 6.7 vCPU-minutes."]}}